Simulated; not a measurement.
{"formula": "LaPd4CuIn2", "space_group": "R-3m", "property": "orbital make-up of the electronic states", "method": {"name": "r²SCAN, with Löwdin's projections of the states", "program": "our DFT code", "known_error": "In our tests on 61 crystals, our DFT code and VASP agreed within 0.05 eV on a centre and 1 point on a share nine times in ten, but another choice of orbitals often changes a share by 10 to 60% of itself, and typically moves a centre by 0.1 eV, or by 0.3 for an early metal's d and 0.7 for a metal's p."}, "notes": ["Our DFT code projects the states on free atoms' orbitals, made orthogonal by Löwdin's method, and our own script averages over energy, so counts and shares are approximate.", "A shell's centre is the mean energy of the middle 80% of its filled states, over all its element's atoms, and its marks are the means around their 10% and 90% points. Its count includes its share of the bonds, so a formally empty shell has one too.", "Energies are from the Fermi level, and states are counted down to −12 eV, or −17 for La 5d, In 5s and In 5p. A shell may have gaps between its marks, so its centre is a mean and needn't be a level. Weight in a distant band can pull a mark far out, and the centre too.", "Densities of states are of both spins, and are converged to about 5%, except beside narrow peaks and in dips. Those at the Fermi level are averaged over about 0.1 eV, so beside a steep edge they take in its tail.", "The rest of the states lies in shells that aren't named, such as most elements' outer s, or in no orbital, as between the atoms. Most metals' empty p shells aren't projected on, so their neighbours' counts and shares take in part of that weight.", "The d shell of La is wide enough to take in part of the neighbours' states, so its weight in the filled states and at the Fermi level can be too high.", "The f shell of La is empty in the free atom, so its count is mixed in from other states, and its weight in the filled states and at the Fermi level depends much on the projection.", "These states are calculated without spin–orbit coupling, which would split In 5p."], "values": {"filled_shells": {"La 5d": {"electrons_per_atom": 1.9, "centre_eV": -2.1, "lower_mark_eV": -5.2, "upper_mark_eV": -0.2}, "La 4f": {"electrons_per_atom": 0.2, "centre_eV": -1.86, "lower_mark_eV": -4.0, "upper_mark_eV": -0.2}, "Pd 4d": {"electrons_per_atom": 9.4, "centre_eV": -3.12, "lower_mark_eV": -4.5, "upper_mark_eV": -1.8}, "Cu 3d": {"electrons_per_atom": 9.8, "centre_eV": -2.4, "lower_mark_eV": -3.9, "upper_mark_eV": -1.5}, "In 5s": {"electrons_per_atom": 1.2, "centre_eV": -6.15, "lower_mark_eV": -7.8, "upper_mark_eV": -1.6}, "In 5p": {"electrons_per_atom": 2.1, "centre_eV": -3.06, "lower_mark_eV": -5.4, "upper_mark_eV": -0.4}}, "states_at_the_fermi_level_per_eV_per_atom": 0.46, "mean_states_per_eV_per_atom_in_ranges_from_the_fermi_level": {"−1.5 to 0 eV": 0.46, "−0.3 to 0 eV": 0.54, "0 to 0.3 eV": 0.48, "0 to 1.5 eV": 0.48}, "shares_at_the_fermi_level_percent": {"In 5p": 29, "La 5d": 22, "Pd 4d": 21, "In 5s": 4, "Cu 3d": 4, "La 4f": 3, "the rest": 19}, "states_at_the_fermi_level_per_eV_per_atom_of_its_element": {"La 5d": 0.81, "La 4f": 0.094, "Pd 4d": 0.2, "Cu 3d": 0.14, "In 5s": 0.07, "In 5p": 0.53}}, "structure": {"cell": {"a": 4.464, "c": 26.395}, "sites": [["La", "3a", 0, 0, 0], ["Pd", "6c", 0, 0, 0.1324], ["Pd", "6c", 0, 0, 0.4026], ["Cu", "3b", 0, 0, 0.5], ["In", "6c", 0, 0, 0.2359]], "relaxed_in": "r²SCAN", "starting_structure": "a calculated one from the Alexandria database"}, "ground_state": {"method": "r²SCAN", "program": "our DFT code", "energy_above_hull_meV_per_atom": 74, "magnetic_order": "none"}, "notes_on_the_results": {"notes": ["Within 1.5 eV of the Fermi level the density of states, per eV and atom and averaged over about 0.1 eV, is highest (0.88) at the lower end of that range. Within 1.5 eV of the Fermi level it is lowest (0.33) at −0.95 eV."]}, "run_times": {"this_property": ["Our DFT code, r²SCAN single point with density of states (8 atoms, 9×9×9 k-mesh, 17×17×17 k-mesh for the density of states): 27 s on 16 vCPUs (AMD EPYC)."]}}